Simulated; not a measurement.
{"series": "on several surfaces: first W(NtBu)₂(NMe₂)₂ binds at X–H and loses NMe₂ as HNMe₂; and in this step N₂H₄ replaces the grafted group's NMe₂ with NHNH₂, releasing HNMe₂", "what_changes": "the surface", "about": "These values are gathered from the members' own records, and the series may have further members that aren't given here. A pair of members is compared in the methods that have both. The methods disagree on it if two put it in opposite orders, each by more than any stated margin, and it's otherwise too close to tell if one is within that margin. Signs are counted likewise. A percentage is null where the mean size is within the margin. Agreement between methods doesn't show that they're right.", "quantities": [{"quantity": "the adsorption energy, in eV", "methods_and_checks": ["Plane-wave PAW DFT on slabs in VASP 6.6.1, with no zero-point terms. A learned potential proposed the structures, r²SCAN+rVV10 converged them, and any other method is a single point on those. This sort of step missed our check against measurements. Against 4 measured apparent activation energies, of silanes with silica's OH and of water with Al–CH₃, with zero-point terms added, r²SCAN+rVV10 was off by 0.27 eV on average (31% of their mean size), and too low in 2. On the same structures the error was 0.26 eV (30%) in HSE06-D3(BJ), 0.28 eV (33%) in rev-vdW-DF2, 0.48 eV (56%) in RPBE. Of 5 differences over 0.3 eV between those cases, r²SCAN+rVV10 had the right sign in 3, and was off by 0.45 eV (55%) on average. One reference was measured in supercritical CO₂, and one is our slope through two measured rates. No barrier of a metal precursor, or on a nitride, was checked. As a rough test of energies, one molecule's ligand exchanges in r²SCAN+rVV10 released this share of a whole cycle's measured heat, which includes the film's condensation: 72% for Al₂O₃. These checks, and any counts of repeated searches, are from calculations in our DFT code, another code. On our DFT code's structures for 81 cases, VASP's barriers and energies differed from that code's by a mean 0.016 eV in r²SCAN+rVV10 (1.4% of their mean size), by 0.009 eV or less in HSE06-D3(BJ) and RPBE (under 1%), and by 0.031 eV in rev-vdW-DF2 (3%). In the 38 quickest of 64 cases that were repeated whole, r²SCAN+rVV10's values differed by a median 0.013 eV (1%). But three of those searches ended with another path or site, and had values up to fourfold, or 1.5 eV, apart. RPBE has no dispersion term, so can put a state that dispersion binds, as it does a large adsorbed molecule, far too high. The methods' agreement is therefore also counted without it."], "members": [{"member": "α-cristobalite SiO₂(101) with 4.9 single silanols per nm²", "note": "Its own record lists a doubt.", "r²SCAN+rVV10": -0.84, "HSE06-D3(BJ)": -0.8, "rev-vdW-DF2": -0.77, "RPBE": -0.16}, {"member": "β-Si₃N₄(0001) with 6.0 NH₂ and 6.0 NH per nm²", "r²SCAN+rVV10": -0.51, "HSE06-D3(BJ)": -0.49, "rev-vdW-DF2": -0.48, "RPBE": 0.02}], "agreement": {"margin": 0.03, "all methods but RPBE": {"on_each_member's_sign": {"agree": 2, "disagree": 0}, "on_each_pair's_order": {"agree": 1, "disagree": 0}}, "all methods": {"on_each_member's_sign": {"agree": 1, "disagree": 0, "too_close_to_tell": 1}, "on_each_pair's_order": {"agree": 1, "disagree": 0}}, "HSE06-D3(BJ) against r²SCAN+rVV10": {"on_each_member's_sign": {"agree": 2, "disagree": 0}, "on_each_pair's_order": {"agree": 1, "disagree": 0}, "mean_difference": 0.03, "mean_absolute_difference_as_percent_of_the_mean_size": 4.4, "mean_absolute_difference_in_changes_between_members_as_percent_of_their_mean_size": 6.1}, "rev-vdW-DF2 against r²SCAN+rVV10": {"on_each_member's_sign": {"agree": 2, "disagree": 0}, "on_each_pair's_order": {"agree": 1, "disagree": 0}, "mean_difference": 0.05, "mean_absolute_difference_as_percent_of_the_mean_size": 7.4, "mean_absolute_difference_in_changes_between_members_as_percent_of_their_mean_size": 12.1}, "RPBE against r²SCAN+rVV10": {"on_each_member's_sign": {"agree": 1, "disagree": 0, "too_close_to_tell": 1}, "on_each_pair's_order": {"agree": 1, "disagree": 0}, "mean_difference": 0.605, "mean_absolute_difference_as_percent_of_the_mean_size": 89.6, "mean_absolute_difference_in_changes_between_members_as_percent_of_their_mean_size": 45.5}}}, {"quantity": "the reaction energy, in eV", "methods_and_checks": ["Plane-wave PAW DFT on slabs in VASP 6.6.1, with no zero-point terms. A learned potential proposed the structures, r²SCAN+rVV10 converged them, and any other method is a single point on those. This sort of step missed our check against measurements. Against 4 measured apparent activation energies, of silanes with silica's OH and of water with Al–CH₃, with zero-point terms added, r²SCAN+rVV10 was off by 0.27 eV on average (31% of their mean size), and too low in 2. On the same structures the error was 0.26 eV (30%) in HSE06-D3(BJ), 0.28 eV (33%) in rev-vdW-DF2, 0.48 eV (56%) in RPBE. Of 5 differences over 0.3 eV between those cases, r²SCAN+rVV10 had the right sign in 3, and was off by 0.45 eV (55%) on average. One reference was measured in supercritical CO₂, and one is our slope through two measured rates. No barrier of a metal precursor, or on a nitride, was checked. As a rough test of energies, one molecule's ligand exchanges in r²SCAN+rVV10 released this share of a whole cycle's measured heat, which includes the film's condensation: 72% for Al₂O₃. These checks, and any counts of repeated searches, are from calculations in our DFT code, another code. On our DFT code's structures for 81 cases, VASP's barriers and energies differed from that code's by a mean 0.016 eV in r²SCAN+rVV10 (1.4% of their mean size), by 0.009 eV or less in HSE06-D3(BJ) and RPBE (under 1%), and by 0.031 eV in rev-vdW-DF2 (3%). In the 38 quickest of 64 cases that were repeated whole, r²SCAN+rVV10's values differed by a median 0.013 eV (1%). But three of those searches ended with another path or site, and had values up to fourfold, or 1.5 eV, apart. RPBE has no dispersion term, so can put a state that dispersion binds, as it does a large adsorbed molecule, far too high. The methods' agreement is therefore also counted without it."], "members": [{"member": "α-cristobalite SiO₂(101) with 4.9 single silanols per nm²", "note": "Its own record lists a doubt.", "r²SCAN+rVV10": -0.13, "HSE06-D3(BJ)": -0.12, "rev-vdW-DF2": -0.14, "RPBE": -0.29}, {"member": "β-Si₃N₄(0001) with 6.0 NH₂ and 6.0 NH per nm²", "r²SCAN+rVV10": -0.06, "HSE06-D3(BJ)": -0.02, "rev-vdW-DF2": -0.04, "RPBE": -0.23}], "agreement": {"margin": 0.03, "all methods but RPBE": {"on_each_member's_sign": {"agree": 1, "disagree": 0, "too_close_to_tell": 1}, "on_each_pair's_order": {"agree": 1, "disagree": 0}}, "all methods": {"on_each_member's_sign": {"agree": 1, "disagree": 0, "too_close_to_tell": 1}, "on_each_pair's_order": {"agree": 1, "disagree": 0}}, "HSE06-D3(BJ) against r²SCAN+rVV10": {"on_each_member's_sign": {"agree": 1, "disagree": 0, "too_close_to_tell": 1}, "on_each_pair's_order": {"agree": 1, "disagree": 0}, "mean_difference": 0.025, "mean_absolute_difference_as_percent_of_the_mean_size": 26.3, "mean_absolute_difference_in_changes_between_members_as_percent_of_their_mean_size": 42.9}, "rev-vdW-DF2 against r²SCAN+rVV10": {"on_each_member's_sign": {"agree": 2, "disagree": 0}, "on_each_pair's_order": {"agree": 1, "disagree": 0}, "mean_difference": 0.005, "mean_absolute_difference_as_percent_of_the_mean_size": 15.8, "mean_absolute_difference_in_changes_between_members_as_percent_of_their_mean_size": 42.9}, "RPBE against r²SCAN+rVV10": {"on_each_member's_sign": {"agree": 2, "disagree": 0}, "on_each_pair's_order": {"agree": 1, "disagree": 0}, "mean_difference": -0.165, "mean_absolute_difference_as_percent_of_the_mean_size": 173.7, "mean_absolute_difference_in_changes_between_members_as_percent_of_their_mean_size": 14.3}}}]}